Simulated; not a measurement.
{"formula": "BaCuScTe2Se", "space_group": "Cmcm", "property": "point defect", "of": {"defect": "interstitial H"}, "method": {"name": "HSE06 supercell at one k-point, with the atoms held where r²SCAN+rVV10 left them after a search in PBEsol, and corrected for its size", "program": "VASP 6.6.1, with our DFT code for the band gap and the permittivities, our DFT code for the step to the valence-band top, and pydefect 0.10.1 for the correction", "known_error": "Hydrogen's levels were 0.09 eV from measured ones on average in eight semiconductors. Any check of this hybrid's levels against measurement, here or in the notes, used r²SCAN's step from the supercell's highest filled level to the valence-band top. None was repeated with the hybrid's own step, which is used here. That step is calculated in our DFT code, and is taken to be the same in VASP."}, "notes": ["Charges from +1 to −1 were calculated, in a supercell of 48 atoms whose images lie 9.6 Å apart. There, at one mean-value k-point, away from Γ, VASP relaxed twelve defect structures with PBEsol, and then, with r²SCAN+rVV10, the best at each charge that the defect held. A relaxation stops, often at its first step in the second functional, once it is predicted to gain under 4 meV more in the first or 8 meV in the second, and that gain is counted. One that runs out of steps may have up to 50 meV left. The size correction (after Kumagai and Oba) uses a static permittivity of 15 to 25 by axis.", "Only its likeliest places were calculated, so a lower one may have been missed. Only the nearest neighbours are listed, so longer bonds may be left out.", "The remaining notes are on the crystal's structure and ground state.", "r²SCAN+rVV10 puts Cu's and Ag's filled d levels too high, so such a compound's gap is typically 0.6 to 1.1 eV too narrow, and can close.", "With spin–orbit coupling a gap in r²SCAN+rVV10 is usually too narrow, so it needn't be nearer the real one than the gap without."], "values": {"host_band_gap_eV": 1.01, "stable_charges": [1, -1], "transition_levels": [{"charges": "+1/-1", "above_valence_band_eV": 0.66, "below_conduction_band_eV": 0.36}]}, "structure": {"cell": {"a": 4.225, "b": 14.522, "c": 10.556}, "sites": [["Ba", "4c", 0, 0.2656, 0.25], ["Cu", "4c", 0, 0.5277, 0.25], ["Sc", "4a", 0, 0, 0], ["Te", "8f", 0, 0.3652, 0.5535], ["Se", "4c", 0, 0.9393, 0.25]], "relaxed_in": "r²SCAN+rVV10", "starting_structure": "a calculated one from the Open Quantum Materials Database"}, "ground_state": {"method": "r²SCAN+rVV10", "program": "our DFT code", "energy_above_hull_meV_per_atom": 4, "magnetic_order": "none"}, "notes_on_the_results": {"notes": ["VASP then ran HSE06 on three of the defect's structures and on the perfect cell, with the atoms held. Those are the states that were stable in r²SCAN or might become so, and the hybrid hasn't tested any other charge. The valence-band top is the perfect cell's highest level, moved by HSE06's own step from its k-point to the true top, and the gap of 1.0 eV is HSE06's by our DFT code. These values leave out spin–orbit coupling, which narrows the ground state's gap by 0.14 eV. The step from the perfect cell's highest filled level to the valence-band top is 0.36 eV, by two HSE06 runs in our DFT code on r²SCAN+rVV10's structures: the perfect supercell at its one k-point, and the crystal's own cell on a k-mesh. Having only one k-point shifts that level, usually downwards through the exact exchange, and counting the step from it cancels that error.", "As the Fermi level rises through the gap, the defect's charge goes from +1 to −1. (+1/−1) lies 0.66 eV above the valence-band top and 0.36 eV below the conduction-band bottom. It takes more than one electron at once (negative U), and there the charge 0 lies 0.21 eV higher.", "Counting from the valence-band top, the study from r²SCAN+rVV10's energies, in the same gap, has (+1/−1) at 0.64 eV.", "At a charge of +1, it has 1 Se at 1.54 Å. At a charge of −1, it has 1 Cu at 1.79 Å and 2 Sc at 1.96 Å."]}, "run_times": {"this_property": ["Our DFT code, r²SCAN single point, 2 runs (12 atoms): 16 s (48 k-points) and 30 s (144 k-points) on 4 vCPUs (AMD EPYC).", "Our DFT code, r²SCAN single point with band energies (12 atoms, 96 k-points, bands at 99 k-points): 16 s on 16 vCPUs (AMD EPYC).", "Our DFT code, r²SCAN single point with band energies (12 atoms, 96 k-points, bands at 8 k-points): 22 s on 4 vCPUs (AMD EPYC).", "Our DFT code, HSE06 single point with band energies (12 atoms, 81 k-points, bands at 1 k-point): 3.4 min on 16 vCPUs (AMD EPYC).", "Our DFT code, HSE06 single point (12 atoms, 81 k-points): 3.7 min on 16 vCPUs (AMD EPYC).", "Our DFT code, r²SCAN single point with band energies (12 atoms, 81 k-points, bands at 4 k-points): 14 s on 4 vCPUs (Intel Xeon).", "Our DFT code, r²SCAN DFPT Γ-point phonons, permittivity and Born charges with their ground state (12 atoms, 96 k-points, 324-point k-mesh for the density and further k-points of its own for the field's response): 3.1 min on 16 vCPUs (AMD EPYC).", "pydefect, finite-size charge corrections, 14 runs: 2 to 4 s each on 4 vCPUs (AMD EPYC), summing to 33 s.", "Our DFT code, HSE06 single point of the perfect supercell for the step to the valence-band top (48 atoms, 1 k-point): 83 s on 16 vCPUs (Intel Xeon).", "Our DFT code, HSE06 single point with band edges for the step to the valence-band top (12 atoms, 72 k-points): 87 s on 16 vCPUs (Intel Xeon).", "Its runs, timed or not, include those on the perfect crystal, and the semilocal search for the defect's structures."]}}